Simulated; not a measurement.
{"series": "Gases splitting across Al–O in amorphous Al₂SiO₅", "what_changes": "the gas", "about": "These values are gathered from the members' own records, and the series may have further members that aren't given here. A pair of members is compared in the methods that have both. The methods disagree on it if two put it in opposite orders, each by more than any stated margin, and it's otherwise too close to tell if one is within that margin. Signs are counted likewise. A percentage is null where the mean size is within the margin. Agreement between methods doesn't show that they're right.", "quantities": [{"quantity": "the lowest top over the free gas, in eV", "methods_and_checks": ["Plane-wave PAW DFT in VASP 6.6.1, at Γ, in periodic amorphous cells with no surface, which a learned potential quenched or annealed and DFT relaxed. The learned potential PET-MAD searched the bonds, and r²SCAN+rVV10 repeated a few. The other methods are single points at its structures. A molecule H–Y splits across a bond M–X, to give M–Y and X–H. It reacts, with no second one to help it, and energies have no zero-point term. A top is a path's highest saddle, and its barrier counts from the lowest minimum found before it, inside the film. A lowest value is among the few bonds that DFT repeated, and a typical one is a mean over about three near the potential's median. Energies over the free gas include the strain of making room in a cell of fixed volume, which a surface would spare, and which can outweigh the bonds' own energies in a dense film or for a large molecule. At a metal, Y usually ends among several cations, of which M is only one and needn't be the nearest, so a film's different bonds can give much the same products. In a silicate X may have no second Si, so that the reaction there cuts no bridge between two Si. These reactions missed our thin check against measurements: the lowest energies of reaction were about 1.1 eV (530%) too low, the measured ones lay between our lowest and typical ones, and one of three orders was wrong. In small molecules all four functionals put such tops about 0.2 eV (15%) under CCSD(T)'s, so their agreement doesn't bound the error. A typical value is also unsure by about 0.2 eV (11 to 27%), from the choice of bonds. In films with a metal, a harder search moved values by up to 0.4 eV (about half their size), and a large molecule's typical ones by far more."], "members": [{"member": "H₂", "r²SCAN+rVV10": 0.65, "r²SCAN": 0.74, "rev-vdW-DF2": 0.79, "PBE0-D3(BJ)": 0.58}, {"member": "NH₃", "note": "M and X stay bonded.", "r²SCAN+rVV10": -0.39, "r²SCAN": -0.12, "rev-vdW-DF2": -0.28, "PBE0-D3(BJ)": -0.44}, {"member": "H₂O", "note": "The path's own end is only 0.01 eV under its top, so the way on to the products' lowest form may pass higher.", "r²SCAN+rVV10": -1.19, "r²SCAN": -0.99, "rev-vdW-DF2": -0.96, "PBE0-D3(BJ)": -1.13}, {"member": "HF", "note": "Of the 6 bonds studied, the molecule falls apart with no barrier once it's put there at 2 and splits at another bond first at 1. The lowest start with no barrier lies about 0.9 eV under the free gas, in r²SCAN+rVV10. By the potential, the molecule splits at another bond first at 9 of 24 random bonds, so it may have easier ways to react."}, {"member": "HCl", "note": "Of the 5 bonds studied, the molecule falls apart from a start with the bond already open at 1 and falls apart with no barrier once it's put there at 1. The lowest start from which it falls apart lies about 0.1 eV over the free gas, in r²SCAN+rVV10. By the potential, the molecule splits at another bond first at 4 of 24 random bonds, so it may have easier ways to react.", "r²SCAN+rVV10": -0.3, "r²SCAN": 0.02, "rev-vdW-DF2": -0.2, "PBE0-D3(BJ)": -0.27}, {"member": "HBr", "note": "Of the 5 bonds studied, the molecule falls apart from a start with the bond already open at 1 and splits at another bond first at 1. The lowest start from which it falls apart lies about 3.6 eV over the free gas, in r²SCAN+rVV10. By the potential, the molecule splits at another bond first at 5 of 24 random bonds, so it may have easier ways to react.", "r²SCAN+rVV10": -0.21, "r²SCAN": 0.17, "rev-vdW-DF2": -0.11, "PBE0-D3(BJ)": -0.23}], "agreement": {"margin": 0.1, "all methods": {"on_each_member's_sign": {"agree": 3, "disagree": 1, "too_close_to_tell": 1}, "on_each_pair's_order": {"agree": 8, "disagree": 0, "too_close_to_tell": 2}}, "r²SCAN against r²SCAN+rVV10": {"on_each_member's_sign": {"agree": 3, "disagree": 1, "too_close_to_tell": 1}, "on_each_pair's_order": {"agree": 8, "disagree": 0, "too_close_to_tell": 2}, "mean_difference": 0.252, "mean_absolute_difference_as_percent_of_the_mean_size": 46.0, "mean_absolute_difference_in_changes_between_members_as_percent_of_their_mean_size": 18.1}, "rev-vdW-DF2 against r²SCAN+rVV10": {"on_each_member's_sign": {"agree": 5, "disagree": 0}, "on_each_pair's_order": {"agree": 8, "disagree": 0, "too_close_to_tell": 2}, "mean_difference": 0.136, "mean_absolute_difference_as_percent_of_the_mean_size": 24.8, "mean_absolute_difference_in_changes_between_members_as_percent_of_their_mean_size": 7.8}, "PBE0-D3(BJ) against r²SCAN+rVV10": {"on_each_member's_sign": {"agree": 5, "disagree": 0}, "on_each_pair's_order": {"agree": 8, "disagree": 0, "too_close_to_tell": 2}, "mean_difference": -0.01, "mean_absolute_difference_as_percent_of_the_mean_size": 8.4, "mean_absolute_difference_in_changes_between_members_as_percent_of_their_mean_size": 8.8}}}, {"quantity": "the barrier at the bond with the lowest top, in eV", "methods_and_checks": ["Plane-wave PAW DFT in VASP 6.6.1, at Γ, in periodic amorphous cells with no surface, which a learned potential quenched or annealed and DFT relaxed. The learned potential PET-MAD searched the bonds, and r²SCAN+rVV10 repeated a few. The other methods are single points at its structures. A molecule H–Y splits across a bond M–X, to give M–Y and X–H. It reacts, with no second one to help it, and energies have no zero-point term. A top is a path's highest saddle, and its barrier counts from the lowest minimum found before it, inside the film. A lowest value is among the few bonds that DFT repeated, and a typical one is a mean over about three near the potential's median. Energies over the free gas include the strain of making room in a cell of fixed volume, which a surface would spare, and which can outweigh the bonds' own energies in a dense film or for a large molecule. At a metal, Y usually ends among several cations, of which M is only one and needn't be the nearest, so a film's different bonds can give much the same products. In a silicate X may have no second Si, so that the reaction there cuts no bridge between two Si. These reactions missed our thin check against measurements: the lowest energies of reaction were about 1.1 eV (530%) too low, the measured ones lay between our lowest and typical ones, and one of three orders was wrong. In small molecules all four functionals put such tops about 0.2 eV (15%) under CCSD(T)'s, so their agreement doesn't bound the error. A typical value is also unsure by about 0.2 eV (11 to 27%), from the choice of bonds. In films with a metal, a harder search moved values by up to 0.4 eV (about half their size), and a large molecule's typical ones by far more."], "members": [{"member": "H₂", "r²SCAN+rVV10": 0.84, "r²SCAN": 0.83, "rev-vdW-DF2": 0.96, "PBE0-D3(BJ)": 0.8}, {"member": "NH₃", "note": "M and X stay bonded.", "r²SCAN+rVV10": 1.41, "r²SCAN": 1.41, "rev-vdW-DF2": 1.4, "PBE0-D3(BJ)": 1.36}, {"member": "H₂O", "note": "The path's own end is only 0.01 eV under its top, so the way on to the products' lowest form may pass higher.", "r²SCAN+rVV10": 0.55, "r²SCAN": 0.53, "rev-vdW-DF2": 0.64, "PBE0-D3(BJ)": 0.5}, {"member": "HF", "note": "Of the 6 bonds studied, the molecule falls apart with no barrier once it's put there at 2 and splits at another bond first at 1. By the potential, the molecule splits at another bond first at 9 of 24 random bonds, so it may have easier ways to react."}, {"member": "HCl", "note": "Of the 5 bonds studied, the molecule falls apart from a start with the bond already open at 1 and falls apart with no barrier once it's put there at 1. By the potential, the molecule splits at another bond first at 4 of 24 random bonds, so it may have easier ways to react.", "r²SCAN+rVV10": 0.35, "r²SCAN": 0.35, "rev-vdW-DF2": 0.37, "PBE0-D3(BJ)": 0.34}, {"member": "HBr", "note": "Of the 5 bonds studied, the molecule falls apart from a start with the bond already open at 1 and splits at another bond first at 1. By the potential, the molecule splits at another bond first at 5 of 24 random bonds, so it may have easier ways to react.", "r²SCAN+rVV10": 0.41, "r²SCAN": 0.41, "rev-vdW-DF2": 0.42, "PBE0-D3(BJ)": 0.4}], "agreement": {"margin": 0.1, "all methods": {"on_each_member's_sign": {"agree": 5, "disagree": 0}, "on_each_pair's_order": {"agree": 8, "disagree": 0, "too_close_to_tell": 2}}, "r²SCAN against r²SCAN+rVV10": {"on_each_member's_sign": {"agree": 5, "disagree": 0}, "on_each_pair's_order": {"agree": 9, "disagree": 0, "too_close_to_tell": 1}, "mean_difference": -0.006, "mean_absolute_difference_as_percent_of_the_mean_size": 0.8, "mean_absolute_difference_in_changes_between_members_as_percent_of_their_mean_size": 2.0}, "rev-vdW-DF2 against r²SCAN+rVV10": {"on_each_member's_sign": {"agree": 5, "disagree": 0}, "on_each_pair's_order": {"agree": 9, "disagree": 0, "too_close_to_tell": 1}, "mean_difference": 0.046, "mean_absolute_difference_as_percent_of_the_mean_size": 7.0, "mean_absolute_difference_in_changes_between_members_as_percent_of_their_mean_size": 13.3}, "PBE0-D3(BJ) against r²SCAN+rVV10": {"on_each_member's_sign": {"agree": 5, "disagree": 0}, "on_each_pair's_order": {"agree": 8, "disagree": 0, "too_close_to_tell": 2}, "mean_difference": -0.032, "mean_absolute_difference_as_percent_of_the_mean_size": 4.5, "mean_absolute_difference_in_changes_between_members_as_percent_of_their_mean_size": 4.7}}}, {"quantity": "the lowest energy of reaction, in eV", "methods_and_checks": ["Plane-wave PAW DFT in VASP 6.6.1, at Γ, in periodic amorphous cells with no surface, which a learned potential quenched or annealed and DFT relaxed. The learned potential PET-MAD searched the bonds, and r²SCAN+rVV10 repeated a few. The other methods are single points at its structures. A molecule H–Y splits across a bond M–X, to give M–Y and X–H. It reacts, with no second one to help it, and energies have no zero-point term. A top is a path's highest saddle, and its barrier counts from the lowest minimum found before it, inside the film. A lowest value is among the few bonds that DFT repeated, and a typical one is a mean over about three near the potential's median. Energies over the free gas include the strain of making room in a cell of fixed volume, which a surface would spare, and which can outweigh the bonds' own energies in a dense film or for a large molecule. At a metal, Y usually ends among several cations, of which M is only one and needn't be the nearest, so a film's different bonds can give much the same products. In a silicate X may have no second Si, so that the reaction there cuts no bridge between two Si. These reactions missed our thin check against measurements: the lowest energies of reaction were about 1.1 eV (530%) too low, the measured ones lay between our lowest and typical ones, and one of three orders was wrong. In small molecules all four functionals put such tops about 0.2 eV (15%) under CCSD(T)'s, so their agreement doesn't bound the error. A typical value is also unsure by about 0.2 eV (11 to 27%), from the choice of bonds. In films with a metal, a harder search moved values by up to 0.4 eV (about half their size), and a large molecule's typical ones by far more."], "members": [{"member": "H₂", "note": "M and X stay bonded.", "r²SCAN+rVV10": 0.26, "r²SCAN": 0.37, "rev-vdW-DF2": 0.34, "PBE0-D3(BJ)": 0.16}, {"member": "NH₃", "note": "M and X stay bonded.", "r²SCAN+rVV10": -1.21, "r²SCAN": -0.94, "rev-vdW-DF2": -1.05, "PBE0-D3(BJ)": -1.28}, {"member": "H₂O", "note": "M and X stay bonded.", "r²SCAN+rVV10": -1.88, "r²SCAN": -1.63, "rev-vdW-DF2": -1.64, "PBE0-D3(BJ)": -1.74}, {"member": "HF", "note": "M and X stay bonded.", "r²SCAN+rVV10": -2.15, "r²SCAN": -1.98, "rev-vdW-DF2": -1.87, "PBE0-D3(BJ)": -1.96}, {"member": "HCl", "note": "M and X stay bonded.", "r²SCAN+rVV10": -1.19, "r²SCAN": -0.85, "rev-vdW-DF2": -0.94, "PBE0-D3(BJ)": -1.2}, {"member": "HBr", "r²SCAN+rVV10": -0.88, "r²SCAN": -0.51, "rev-vdW-DF2": -0.63, "PBE0-D3(BJ)": -1.01}], "agreement": {"margin": 0.1, "all methods": {"on_each_member's_sign": {"agree": 6, "disagree": 0}, "on_each_pair's_order": {"agree": 14, "disagree": 0, "too_close_to_tell": 1}}, "r²SCAN against r²SCAN+rVV10": {"on_each_member's_sign": {"agree": 6, "disagree": 0}, "on_each_pair's_order": {"agree": 14, "disagree": 0, "too_close_to_tell": 1}, "mean_difference": 0.252, "mean_absolute_difference_as_percent_of_the_mean_size": 19.9, "mean_absolute_difference_in_changes_between_members_as_percent_of_their_mean_size": 12.1}, "rev-vdW-DF2 against r²SCAN+rVV10": {"on_each_member's_sign": {"agree": 6, "disagree": 0}, "on_each_pair's_order": {"agree": 14, "disagree": 0, "too_close_to_tell": 1}, "mean_difference": 0.21, "mean_absolute_difference_as_percent_of_the_mean_size": 16.6, "mean_absolute_difference_in_changes_between_members_as_percent_of_their_mean_size": 8.5}, "PBE0-D3(BJ) against r²SCAN+rVV10": {"on_each_member's_sign": {"agree": 6, "disagree": 0}, "on_each_pair's_order": {"agree": 14, "disagree": 0, "too_close_to_tell": 1}, "mean_difference": 0.00333, "mean_absolute_difference_as_percent_of_the_mean_size": 8.5, "mean_absolute_difference_in_changes_between_members_as_percent_of_their_mean_size": 15.8}}}, {"quantity": "a typical top over the free gas, in eV", "methods_and_checks": ["Plane-wave PAW DFT in VASP 6.6.1, at Γ, in periodic amorphous cells with no surface, which a learned potential quenched or annealed and DFT relaxed. The learned potential PET-MAD searched the bonds, and r²SCAN+rVV10 repeated a few. The other methods are single points at its structures. A molecule H–Y splits across a bond M–X, to give M–Y and X–H. It reacts, with no second one to help it, and energies have no zero-point term. A top is a path's highest saddle, and its barrier counts from the lowest minimum found before it, inside the film. A lowest value is among the few bonds that DFT repeated, and a typical one is a mean over about three near the potential's median. Energies over the free gas include the strain of making room in a cell of fixed volume, which a surface would spare, and which can outweigh the bonds' own energies in a dense film or for a large molecule. At a metal, Y usually ends among several cations, of which M is only one and needn't be the nearest, so a film's different bonds can give much the same products. In a silicate X may have no second Si, so that the reaction there cuts no bridge between two Si. These reactions missed our thin check against measurements: the lowest energies of reaction were about 1.1 eV (530%) too low, the measured ones lay between our lowest and typical ones, and one of three orders was wrong. In small molecules all four functionals put such tops about 0.2 eV (15%) under CCSD(T)'s, so their agreement doesn't bound the error. A typical value is also unsure by about 0.2 eV (11 to 27%), from the choice of bonds. In films with a metal, a harder search moved values by up to 0.4 eV (about half their size), and a large molecule's typical ones by far more."], "members": [{"member": "H₂", "note": "It's over 3 bonds. The potential found a path of this reaction's own at only 14 of 24 random bonds. M and X stay bonded at 2 of them. A doubt at one of them: The path's own end is only 0.13 eV under its top, so the way on to the products' lowest form may pass higher. A doubt at one of them: The path's own end is only 0.04 eV under its top, so the way on to the products' lowest form may pass higher.", "r²SCAN+rVV10": 2.62, "r²SCAN": 2.74, "rev-vdW-DF2": 2.62, "PBE0-D3(BJ)": 2.51}, {"member": "NH₃", "note": "It's over 2 bonds. M and X stay bonded at 1 of them.", "r²SCAN+rVV10": 2.78, "r²SCAN": 3.09, "rev-vdW-DF2": 2.8, "PBE0-D3(BJ)": 2.76}, {"member": "H₂O", "note": "It's over 3 bonds. M and X stay bonded at 2 of them.", "r²SCAN+rVV10": 1.63, "r²SCAN": 1.88, "rev-vdW-DF2": 1.78, "PBE0-D3(BJ)": 1.73}, {"member": "HF", "note": "It's over 2 bonds. The potential found a path of this reaction's own at only 12 of 24 random bonds. Of the 3 typical bonds studied, the molecule falls apart with no barrier once it's put there at 1. A doubt at one of them: The path's stretches weren't all joined by saddles' own descents, so it may have a further hump. The path's own end is only 0.09 eV under its top, so the way on to the products' lowest form may pass higher.", "r²SCAN+rVV10": 0.9, "r²SCAN": 1.09, "rev-vdW-DF2": 1.06, "PBE0-D3(BJ)": 1.06}, {"member": "HCl", "note": "It's over 2 bonds. The potential found a path of this reaction's own at only 10 of 24 random bonds. Of the 3 typical bonds studied, the molecule falls apart from a start with the bond already open at 1. M and X stay bonded at 1 of them. A doubt at one of them: The path's own end is only 0.12 eV under its top, so the way on to the products' lowest form may pass higher.", "r²SCAN+rVV10": 3.03, "r²SCAN": 3.39, "rev-vdW-DF2": 2.96, "PBE0-D3(BJ)": 3.02}, {"member": "HBr", "note": "Of the 3 typical bonds studied, the molecule falls apart from a start with the bond already open at 1 and splits at another bond first at 1."}], "agreement": {"margin": 0.1, "all methods": {"on_each_member's_sign": {"agree": 5, "disagree": 0}, "on_each_pair's_order": {"agree": 10, "disagree": 0}}, "r²SCAN against r²SCAN+rVV10": {"on_each_member's_sign": {"agree": 5, "disagree": 0}, "on_each_pair's_order": {"agree": 10, "disagree": 0}, "mean_difference": 0.246, "mean_absolute_difference_as_percent_of_the_mean_size": 11.2, "mean_absolute_difference_in_changes_between_members_as_percent_of_their_mean_size": 11.1}, "rev-vdW-DF2 against r²SCAN+rVV10": {"on_each_member's_sign": {"agree": 5, "disagree": 0}, "on_each_pair's_order": {"agree": 10, "disagree": 0}, "mean_difference": 0.052, "mean_absolute_difference_as_percent_of_the_mean_size": 3.6, "mean_absolute_difference_in_changes_between_members_as_percent_of_their_mean_size": 11.3}, "PBE0-D3(BJ) against r²SCAN+rVV10": {"on_each_member's_sign": {"agree": 5, "disagree": 0}, "on_each_pair's_order": {"agree": 10, "disagree": 0}, "mean_difference": 0.024, "mean_absolute_difference_as_percent_of_the_mean_size": 3.6, "mean_absolute_difference_in_changes_between_members_as_percent_of_their_mean_size": 12.2}}}, {"quantity": "a typical energy of reaction, in eV", "methods_and_checks": ["Plane-wave PAW DFT in VASP 6.6.1, at Γ, in periodic amorphous cells with no surface, which a learned potential quenched or annealed and DFT relaxed. The learned potential PET-MAD searched the bonds, and r²SCAN+rVV10 repeated a few. The other methods are single points at its structures. A molecule H–Y splits across a bond M–X, to give M–Y and X–H. It reacts, with no second one to help it, and energies have no zero-point term. A top is a path's highest saddle, and its barrier counts from the lowest minimum found before it, inside the film. A lowest value is among the few bonds that DFT repeated, and a typical one is a mean over about three near the potential's median. Energies over the free gas include the strain of making room in a cell of fixed volume, which a surface would spare, and which can outweigh the bonds' own energies in a dense film or for a large molecule. At a metal, Y usually ends among several cations, of which M is only one and needn't be the nearest, so a film's different bonds can give much the same products. In a silicate X may have no second Si, so that the reaction there cuts no bridge between two Si. These reactions missed our thin check against measurements: the lowest energies of reaction were about 1.1 eV (530%) too low, the measured ones lay between our lowest and typical ones, and one of three orders was wrong. In small molecules all four functionals put such tops about 0.2 eV (15%) under CCSD(T)'s, so their agreement doesn't bound the error. A typical value is also unsure by about 0.2 eV (11 to 27%), from the choice of bonds. In films with a metal, a harder search moved values by up to 0.4 eV (about half their size), and a large molecule's typical ones by far more."], "members": [{"member": "H₂", "note": "It's over 3 bonds. The potential found a path of this reaction's own at only 14 of 24 random bonds. M and X stay bonded at 2 of them.", "r²SCAN+rVV10": 2.17, "r²SCAN": 2.29, "rev-vdW-DF2": 2.16, "PBE0-D3(BJ)": 2.05}, {"member": "NH₃", "note": "It's over 2 bonds. M and X stay bonded at 1 of them.", "r²SCAN": 2.2, "rev-vdW-DF2": 1.93, "PBE0-D3(BJ)": 1.84}, {"member": "H₂O", "note": "It's over 3 bonds. M and X stay bonded at 2 of them.", "r²SCAN+rVV10": 0.44, "r²SCAN": 0.7, "rev-vdW-DF2": 0.59, "PBE0-D3(BJ)": 0.54}, {"member": "HF", "note": "It's over 3 bonds. The potential found a path of this reaction's own at only 12 of 24 random bonds. M and X stay bonded at 1 of them.", "r²SCAN+rVV10": -0.21, "r²SCAN": -0.01, "rev-vdW-DF2": -0.01, "PBE0-D3(BJ)": -0.03}, {"member": "HCl", "note": "It's over 3 bonds. The potential found a path of this reaction's own at only 10 of 24 random bonds. M and X stay bonded at 1 of them.", "r²SCAN+rVV10": 1.5, "r²SCAN": 1.86, "rev-vdW-DF2": 1.55, "PBE0-D3(BJ)": 1.45}, {"member": "HBr", "note": "It's over 3 bonds. The potential found a path of this reaction's own at only 9 of 24 random bonds. M and X stay bonded at 1 of them. ", "r²SCAN+rVV10": 1.21, "r²SCAN": 1.62, "rev-vdW-DF2": 1.41, "PBE0-D3(BJ)": 1.01}]}]}